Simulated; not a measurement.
{"formula": "W2FePt", "space_group": "P4/mmm", "property": "plasma frequency and Fermi velocity", "method": {"name": "r²SCAN", "program": "The DFT code and BoltzTraP2 26.3.1", "known_error": "In our tests on 28 metals, its plasma frequencies missed the measured ones by 13% in the median and were mostly too high, most of all in the magnets Fe and FeSn, at 1.7 and 2.6 times the measured."}, "notes": ["BoltzTraP2 interpolated the bands from 1092 irreducible k-points. The sums over the Fermi surface are at 300 K, without spin–orbit coupling. The plasma frequency is Drude's, unscreened. All electrons are taken to have one mean free path λ, which isn't calculated. Correlations that make electrons heavier are left out.", "These are the figures of the magnetic order that is given, and can change much with that order.", "The remaining notes are on the crystal's structure and ground state.", "r²SCAN puts the magnetic metals Cr, Fe and Co too low in energy beside many of their compounds, so one that has been made can seem unstable, most of all where that element is among its competing phases.", "r²SCAN can give a metal moments that are too large, or that the real one lacks, and can choose the wrong order."], "caution": "The crystal's structure or ground state is in some doubt; see the notes after the results.", "values": {"plasma_frequency_eV": 5.11, "rms_fermi_velocity_1e5_m_per_s": 5.68, "resistivity_times_mean_free_path_1e-16_ohm_m2": 11.7, "lowest_plasma_frequency_eV": 4.0, "highest_plasma_frequency_eV": 5.59, "resistivity_times_mean_free_path_along_best_axis_1e-16_ohm_m2": 10.4, "resistivity_times_mean_free_path_along_worst_axis_1e-16_ohm_m2": 15.5}, "structure": {"cell": {"a": 3.775, "c": 4.087}, "sites": [["W", "2e", 0, 0.5, 0.5], ["Fe", "1a", 0, 0, 0], ["Pt", "1c", 0.5, 0.5, 0]], "relaxed_in": "r²SCAN", "starting_structure": "a calculated one from the Alexandria database"}, "ground_state": {"method": "r²SCAN", "program": "dft", "energy_above_hull_meV_per_atom": 190, "magnetic_order": "antiferromagnetic"}, "notes_on_the_results": {"notes": ["The plasma frequency is 5.59 eV in the ab plane and 4.00 along c, with a root mean square of 5.11. On their own k-mesh, these sums have 0.45 states per eV and atom at the Fermi level.", "The resistivity times λ is 10.4 × 10⁻¹⁶ Ω m² in the ab plane and 15.5 along c, with a harmonic mean of 11.7.", "The remaining notes are on the crystal's structure and ground state.", "Against the structure on which the magnetic orders were first compared, the lowest one's relaxation strains the crystal by up to 2.5%."]}, "run_times": {"this_property": ["r²SCAN single point with band energies, 8 runs (8 atoms, 726 k-points, spin-polarised): from 12 s (bands at 72 k-points) to 25 s (bands at 320 k-points) on 16 vCPUs (AMD EPYC), summing to 2.5 min.", "BoltzTraP2, band interpolation and Boltzmann transport, 4 runs (8 atoms, 14 bands): from 10 s (72 irreducible k-points) to 24 s (1,092 irreducible k-points) on 4 vCPUs (AMD EPYC), summing to 62 s.", "Together these used 44 vCPU-minutes."]}}